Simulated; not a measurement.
{"formula": "Rb2CaCeS4", "space_group": "P2/m", "property": "band gap", "method": {"name": "HSE06, without phonons or spin–orbit coupling, but for the values that name the coupling", "program": "dft", "known_error": "In our three tests on gaps that end in an empty f level, HSE06 without spin–orbit coupling lay 0 to 1.1 eV above the measured optical gap."}, "notes": ["The change that spin–orbit coupling makes to the gap is from HSE06 made self-consistent with it.", "Coordinates of k are in the reciprocal axes of the conventional cell.", "The remaining notes are on the crystal's structure and ground state.", "r²SCAN leaves the 4f electron of trivalent Ce at the Fermi level, which can make an insulator a metal. A partly filled 4f shell has several states in r²SCAN, and a calculation can end in one that is up to 0.1 eV per atom above the lowest."], "caution": "The crystal's structure or ground state is in some doubt; see the notes after the results.", "values": {"band_gap_eV": 2.12, "gap_type": "indirect", "valence_top_at": "zone-boundary point k = (0.5, 0, −0.5)", "conduction_bottom_at": "zone-boundary point k = (0.5, 0.5, 0)", "least_direct_gap_eV": 2.36, "least_direct_gap_at": "zone-boundary point k = (0.5, 0, −0.5)", "band_gap_with_spin_orbit_eV": 2.02, "least_direct_gap_with_spin_orbit_eV": 2.25}, "structure": {"cell": {"a": 7.096, "b": 4.169, "c": 7.936, "beta": 107.49}, "sites": [["Rb", "1a", 0, 0, 0], ["Rb", "1e", 0.5, 0.5, 0], ["Ca", "1f", 0, 0.5, 0.5], ["Ce", "1g", 0.5, 0, 0.5], ["S", "2m", 0.2464, 0, 0.6939], ["S", "2n", 0.2782, 0.5, 0.3054]], "relaxed_in": "r²SCAN+rVV10", "starting_structure": "a calculated one from the Alexandria database"}, "ground_state": {"method": "r²SCAN+rVV10", "program": "dft", "energy_above_hull_meV_per_atom": 4, "band_gap_eV": 1.2, "magnetic_order": "none"}, "notes_on_the_results": {"notes": ["The remaining notes are on the crystal's structure and ground state.", "Its Ce comes out tetravalent, with no moment, which is doubtful in a compound without N, O, F or Cl: in our tests Ce was trivalent in all 30 such compounds that had a gap and a measured structure, though most of their formulas ask for that. So the real crystal, if it exists, may have moments on Ce, and then a narrower gap or none, whatever the method's usual error."]}, "run_times": {"this_property": ["HSE06 single point with band energies, 2 runs (8 atoms): 74 s (30 k-points, bands at 7 k-points) and 1.9 min (72 k-points, bands at 5 k-points) on 16 vCPUs (AMD EPYC).", "r²SCAN+SOC single point with band energies (8 atoms, 32 k-points, with a search for the band edges over many further k-points): 11 s on 16 vCPUs (AMD EPYC).", "HSE06+SOC single point with band energies (8 atoms, 30 k-points, bands at 2 k-points): 3.5 min on 16 vCPUs (AMD EPYC).", "r²SCAN single point, 2 runs (8 atoms): 12 s (48 k-points) and 18 s (168 k-points) on 4 vCPUs (AMD EPYC).", "r²SCAN single point with band energies, 2 runs (8 atoms, 48 k-points): 17 s (bands at 35 k-points) and 20 s (bands at 98 k-points) on 4 vCPUs (AMD EPYC).", "Together these used 1.9 vCPU-hours."]}}